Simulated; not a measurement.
{"formula": "AgBiVO5", "space_group": "P-1", "property": "relaxed structure and formation energy", "method": {"name": "r²SCAN", "program": "dft", "known_error": "On oxides and halides in our tests, it missed measured formation enthalpies by 0.07 eV per atom and volumes by 1% on average. Its competing phases and elements may have used any of our builds. Put on one zero, their energies agreed within 0.13 meV per atom in nine of ten, but about one magnetic run in fifty ended in another state."}, "notes": ["The values with spin–orbit coupling rest on a further run, with no atom moved and the spins started along c. All the others leave it out. In our tests on four compounds of Pb, formation energies lay 0.12 eV per atom below measured enthalpies on average without the coupling, and 0.03 below with it.", "The hull is built from a list of measured and predicted phases of these elements, in the same method. Most of those were relaxed by a learned potential and then loosely by DFT, which in a few left the potential's cell as it was.", "In our tests the cohesive energies of 22 transition metals missed by 0.4 eV per atom on average, and a compound carries its elements' errors in proportion.", "Without spin–orbit coupling, which lowers free atoms of Tl, Pb, Bi and Po, the cohesive energy is too high.", "A label such as O1 counts that element's sites, in the structure's order.", "The formation energy is relative to fcc Ag, rhombohedral Bi, bcc V and O₂ molecules.", "Our list of phases has no other structure of this formula, so none was compared.", "Its gap is called direct or indirect in the zone of the magnetic cell, which is twice as large as the crystal's primitive cell and folds its bands.", "r²SCAN can choose the wrong magnetic order, or give one to a crystal that really has none."], "caution": "Some of these results are doubtful; see the notes after them.", "structure": {"cell": {"a": 5.496, "b": 6.958, "c": 7.067, "alpha": 103.74, "beta": 113.06, "gamma": 98.73}, "sites": [["Ag", "2i", 0.188, 0.1431, 0.2754], ["Bi", "2i", 0.4087, 0.7455, 0.9878], ["V", "2i", 0.1529, 0.674, 0.3701], ["O", "2i", 0.0741, 0.4194, 0.2075], ["O", "2i", 0.1386, 0.2872, 0.6375], ["O", "2i", 0.2393, 0.9847, 0.9055], ["O", "2i", 0.2858, 0.8436, 0.2625], ["O", "2i", 0.3917, 0.7112, 0.6324]], "relaxed_in": "r²SCAN", "before_relaxation": {"source": "a calculated one from the Open Quantum Materials Database", "space_group": "P-1", "cell": {"a": 5.338, "b": 6.999, "c": 7.016, "alpha": 106.1, "beta": 111.7, "gamma": 97.21}, "sites": [["Ag", "2i", 0.1905, 0.149, 0.282], ["Bi", "2i", 0.4216, 0.7405, 0.9884], ["V", "2i", 0.148, 0.6731, 0.3632], ["O", "2i", 0.0673, 0.4159, 0.186], ["O", "2i", 0.1582, 0.2828, 0.6437], ["O", "2i", 0.2404, 0.9804, 0.9034], ["O", "2i", 0.2961, 0.8474, 0.2683], ["O", "2i", 0.3831, 0.6925, 0.6223]]}}, "values": {"formation_energy_eV_per_atom": -1.57, "energy_above_hull_meV_per_atom": 56, "cohesive_energy_eV_per_atom": 4.57, "band_gap_eV": 0.66, "gap_is_direct": false, "least_direct_gap_eV": 0.73, "density_g_per_cm3": 6.4, "volume_Å3_per_atom": 14.52, "magnetic_order": "antiferromagnetic", "kind_of_order_is_decided_in_this_method": true, "net_moment_μB_per_formula_unit": 0.0, "formation_energy_with_spin_orbit_eV_per_atom": -1.514, "band_gap_with_spin_orbit_eV": 0.65, "dimensions_of_bonding": 3, "is_polar": false, "nearest_neighbours_Å": {"V–O": 1.65, "Ag–O": 2.1, "Bi–O": 2.12}, "neighbours": {"Ag": "6 O (4 at 2.10 to 2.22 and 2 at 2.65 to 2.73 Å) [AgO₆ octahedron, uneven bonds, angles 70 to 109°]", "Bi": "6 O (5 at 2.12 to 2.43 and 1 at 2.92 Å) [1 more O at 3.23 Å]", "V": "4 O at 1.65 to 1.76 Å [VO₄ tetrahedron]", "O1, O4 and O5": "1 V at 1.73 to 1.76 Å, 1 Ag at 2.14 to 2.22 Å and 1 Bi at 2.29 to 2.43 Å", "O2": "1 V at 1.65 Å, 1 Ag at 2.65 Å and 1 Bi at 2.92 Å", "O3": "2 Ag at 2.10 and 2.73 Å and 2 Bi at 2.12 and 2.22 Å"}, "shortest_distances_of_other_pairs_Å": {"Ag–V": 3.32, "Ag–Bi": 3.39, "Bi–Bi": 3.48, "Bi–V": 3.48, "Ag–Ag": 3.49, "V–V": 3.92}, "lowest_mixture_of_other_formulas": [{"formula": "BiVO4", "space_group": "I4_1/a", "share_of_atoms": 0.75, "formation_energy_eV_per_atom": -2.116, "structure_is_from": "the Materials Project"}, {"formula": "AgO", "space_group": "P2_1/c", "share_of_atoms": 0.25, "formation_energy_eV_per_atom": -0.156, "structure_is_from": "the Materials Project"}], "energy_above_that_mixture_meV_per_atom": 56}, "notes_on_the_results": {"notes": ["DFT reaches this structure both by itself and after a learned potential has taken the relaxation's first steps. No distortion of lower symmetry was looked for, except any that an order of spins or orbitals brings, so the crystal may be unstable against one.", "Through its 6 O, Ag shares edges with 1 Ag and 3 Bi, and corners with 2 Bi and 4 V. Through its 6 O, Bi shares edges with 3 Ag and 1 Bi, and corners with 2 Ag and 4 V. Through its 4 O, V shares corners with 4 Ag and 4 Bi.", "Spin–orbit coupling changes the gap by at most a third, and on average narrows the direct gaps by under a third of the least one, so the bands are taken not to be inverted by it. Its band edges weren't searched for again with spin–orbit coupling, so its gap with that may be too wide.", "Without a U, the gap in r²SCAN of a compound with moments on an open d shell can be several times too narrow."]}, "run_times": {"relaxation_and_ground_state": ["The learned potential PET-OMat, first guess at the structure, which DFT may not use (16 atoms): 10 s on 4 vCPUs (Intel Xeon).", "r²SCAN single point (16 atoms, 36 k-points, spin-polarised): 10 s on 4 vCPUs (AMD EPYC).", "r²SCAN single point, 26 runs: from 5 s (16 atoms, 48 k-points, spin-polarised) to 50 s (32 atoms, 120 k-points, spin-polarised) on 16 vCPUs, summing to 8.4 min.", "r²SCAN relaxation, 5 runs (spin-polarised): from 18 s (16 atoms, 96 k-points, 2 steps) to 41 s (32 atoms, 48 k-points, 7 steps) on 16 vCPUs (AMD EPYC), summing to 2.3 min.", "r²SCAN single point with band energies, 3 runs (32 atoms, spin-polarised): from 13 s (30 k-points, bands at 15 k-points) to 1.9 min (120 k-points, bands at 188 k-points) on 16 vCPUs (AMD EPYC), summing to 3.1 min.", "r²SCAN+SOC single point with band energies (32 atoms, 30 k-points, bands at 15 k-points): 83 s on 16 vCPUs (AMD EPYC).", "Together these used 4.1 vCPU-hours."]}}